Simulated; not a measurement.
{"material": "amorphous SiO₂/largely crystalline HfO₂ with an oxide layer of 75% Nd and 25% Mo", "family": "dipole layers between amorphous silica and largely crystalline hafnia", "design": {"dopant": "Nd", "codopant": "Mo", "share": 25}, "added_cations_1e14_per_cm2": {"Mo": 1.81, "Nd": 5.44}, "method": "Learned potentials made this structure. NEP89 quenched the two films, and PET-MAD relaxed them, and then, with every mass set to 25 u, melted the middle of the stack at 5000 K, held it at 3200 K for 4.5 ps, cooled it to 1400 K in 9 ps and then to 100 K, and relaxed it. r²SCAN in our DFT code at 500 eV (PAW, Γ point, dipole correction) then relaxed it for up to 12 steps, towards 0.12 eV/Å. Atoms tagged 0 stayed where the potentials put them, and those tagged 2 moved as one body. The undoped stacks' and crystalline oxides' values were calculated beforehand in our DFT code, with the same PAW files. A threshold shift is the vacuum step of a blank, which is the same stack with a layer of HfO₂, less this stack's. The learned potential is poor for open 4f shells, so it melted La in place of Nd, and only the DFT relaxation tells the two apart. There Nd is trivalent, with its 4f electrons held in the core, so their levels are left out of the gap.", "check_against_measurements": "This method missed its check: for six elements, differences between mean shifts were 0.32 V off, where 0.25 was allowed and predicting no change gives 0.44. That supports a large change's direction, and not its size. The other quantities are unchecked. No measured shift was compared for Mo. No measured shift was compared for Nd.", "limits": "There is no silicon channel, gate metal or fixed charge, and the layer was put at the interface by hand. The potentials have no explicit long-range electrostatics. PET-MAD's energies favour large dipoles more than r²SCAN's do, so it probably exaggerates differences between layers. The slab's free faces can set its gap. The melt's height is fixed by an assumed volume for each oxide, which the added thickness mostly repeats.", "note": "This is one small glass. Its step scatters from glass to glass by 0.6 to 1.2 V, depending on the layer, so only the mean of many is a prediction. A state's shares are as our DFT code divides it among the atoms, and another division would give other shares.", "caution": "Some of these results are doubtful; see the notes after them.", "zero_of_the_shifts": "The blank only adds HfO₂ to HfO₂, which should shift nothing, yet its vacuum step lies 0.26 ± 0.05 V from that of the stack with no layer, for an unknown cause. So the zero of these shifts is unsure by about that much, and those from the blank were mostly more negative than the measured ones.", "threshold_shift_of_all_cells_V": {"mean": -0.444, "standard_error": 0.076, "cells": 126, "mean_from_the_stack_with_no_layer": -0.181}, "r2SCAN": {"vacuum_step_hafnia_less_silica_eV": -0.654, "slab_gap_eV": 2.922, "highest_filled_state_shares": {"O": 0.96, "Si": 0.0, "Hf": 0.04, "Nd": 0.0, "Mo": 0.0}, "lowest_empty_state_shares": {"O": 0.37, "Si": 0.01, "Hf": 0.02, "Nd": 0.03, "Mo": 0.58}, "threshold_shift_V": -1.048, "largest_force_left_eV_per_angstrom": 0.097, "dopants": {"Mo": {"effective_coordination_number": 4.11, "oxygen_bond_angstrom": 1.791, "share_of_its_oxygens_on_Si": 0.33, "share_of_its_oxygens_on_Hf": 0.22}, "Nd": {"effective_coordination_number": 4.97, "oxygen_bond_angstrom": 2.35, "share_of_its_oxygens_on_Si": 0.24, "share_of_its_oxygens_on_Hf": 0.68}}, "Si_O_Si_bridges": 43, "oxygens_on_one_Si": 10, "O_O_bonds": 0}, "structure_from_the_learned_potentials": {"cell_angstrom": [10.5, 10.5, 30.0], "elements": "O O O O O Si Si Si Si O Si Si O O O O O O O O Si Si O O Si Si O O O O Si O O Si Si O O Si O O Si Si Si Si O Si O O O O O O Si Si O O O Si O O O O O Si O O O O O Si O O Hf O Hf Hf Hf Hf O O O O O O O O O O O Hf O O O O O O O O O O O O O O Hf Hf Hf O O O O O Hf Hf Hf O O O O O Hf Hf Hf Hf Hf Hf O Hf O Hf Hf O O O O O Hf Hf O O Hf O O O O Nd O O O Nd O O O O O O Mo Mo O Nd O Nd O O Nd O Nd", "tags": "01101001111001001110010101100011110000111111101110000111000000000011100122111121112121122122212112121221121221212121121212212222112211112122211211111111111111111111111", "positions_angstrom": [[1.5, 6.109, 8.727], [0.78, 3.306, 10.162], [6.978, 9.907, 16.927], [9.453, 1.032, 5.4], [10.417, 7.288, 10.497], [4.208, 8.184, 6.405], [9.647, 2.476, 6.195], [0.05, 8.366, 11.709], [2.034, 9.762, 10.116], [5.216, 0.576, 11.394], [7.453, 5.104, 9.568], [3.072, 6.487, 8.593], [7.533, 4.379, 8.096], [2.172, 4.988, 12.061], [8.498, 3.562, 5.781], [2.8, 2.696, 7.719], [2.105, 0.901, 9.923], [10.343, 4.377, 12.773], [4.554, 4.418, 11.647], [9.347, 2.106, 7.758], [7.524, 4.675, 6.51], [1.414, 4.178, 13.292], [7.769, 8.031, 7.839], [3.59, 9.325, 10.377], [6.704, 9.218, 7.868], [0.502, 7.371, 8.96], [5.661, 8.53, 14.329], [3.265, 4.152, 5.635], [8.193, 6.123, 6.125], [9.105, 8.671, 5.599], [0.45, 1.265, 13.775], [10.168, 0.995, 12.384], [9.196, 0.422, 9.901], [0.309, 8.788, 14.549], [9.963, 10.041, 5.911], [0.976, 9.902, 5.392], [5.645, 8.907, 6.683], [2.952, 1.328, 8.584], [7.569, 0.491, 12.15], [6.358, 4.908, 18.817], [6.122, 4.193, 11.902], [3.56, 5.684, 11.592], [9.023, 0.283, 11.513], [6.194, 1.204, 12.556], [1.201, 9.476, 11.448], [2.338, 2.895, 6.162], [0.46, 7.825, 13.168], [3.548, 6.427, 10.145], [6.725, 3.952, 10.433], [3.351, 7.867, 7.758], [0.69, 3.065, 6.03], [9.98, 10.101, 7.533], [4.397, 5.188, 6.273], [4.869, 10.261, 10.033], [6.014, 9.272, 9.415], [6.308, 2.807, 12.701], [5.934, 4.643, 6.07], [2.359, 10.478, 6.007], [3.961, 5.355, 7.841], [3.424, 9.337, 5.585], [2.252, 0.192, 7.639], [2.692, 1.472, 5.412], [4.458, 0.77, 8.847], [8.807, 7.499, 6.732], [10.143, 7.243, 7.595], [4.354, 6.725, 5.658], [1.321, 8.773, 9.038], [8.364, 2.932, 16.751], [9.066, 5.147, 9.972], [9.003, 0.622, 8.315], [7.481, 0.161, 7.885], [4.182, 6.847, 12.554], [3.952, 5.024, 24.179], [5.102, 3.273, 24.604], [8.176, 8.513, 20.492], [5.602, 10.12, 15.522], [0.213, 10.401, 19.168], [8.407, 1.92, 20.42], [10.352, 3.283, 24.608], [9.197, 3.937, 20.18], [6.801, 3.264, 20.985], [1.653, 3.275, 20.985], [2.66, 3.281, 24.555], [6.634, 6.866, 21.054], [5.422, 5.025, 22.79], [1.817, 4.856, 18.874], [4.109, 0.144, 19.812], [5.421, 8.526, 22.788], [10.348, 10.282, 24.603], [0.009, 5.436, 19.723], [7.906, 10.28, 24.554], [7.948, 8.53, 22.596], [5.423, 1.528, 22.785], [9.201, 0.046, 20.638], [2.657, 10.278, 24.551], [1.493, 10.452, 20.902], [1.505, 6.486, 20.879], [2.701, 1.533, 22.596], [0.706, 3.176, 16.861], [2.699, 8.532, 22.591], [6.996, 1.564, 19.018], [5.099, 10.277, 24.6], [5.096, 6.775, 24.603], [5.436, 3.616, 16.621], [7.5, 5.144, 20.508], [1.287, 10.283, 23.078], [2.735, 1.577, 20.418], [7.95, 5.029, 22.598], [10.348, 6.779, 24.604], [6.761, 5.363, 12.85], [7.905, 6.783, 24.554], [9.057, 6.592, 20.478], [6.54, 3.277, 23.078], [5.609, 2.957, 18.445], [1.29, 3.283, 23.08], [4.151, 6.31, 19.629], [4.58, 8.766, 18.181], [7.952, 1.532, 22.597], [6.655, 9.976, 20.802], [7.909, 3.28, 24.555], [5.42, 6.769, 17.996], [3.95, 8.526, 24.176], [9.2, 8.53, 24.182], [2.988, 4.872, 20.437], [6.536, 6.776, 23.079], [9.203, 5.029, 24.182], [2.656, 6.782, 24.547], [3.955, 1.526, 24.179], [4.057, 3.168, 19.756], [3.173, 10.341, 17.693], [6.538, 10.278, 23.078], [0.171, 8.532, 22.792], [10.347, 0.232, 17.056], [9.765, 1.79, 18.847], [1.975, 1.238, 18.596], [9.108, 9.128, 11.759], [9.204, 1.532, 24.183], [6.04, 10.149, 18.848], [0.173, 1.535, 22.792], [2.701, 5.027, 22.594], [1.285, 6.781, 23.075], [1.51, 2.517, 13.475], [9.594, 8.748, 18.998], [0.171, 5.031, 22.79], [9.939, 1.785, 14.931], [1.576, 5.653, 16.741], [10.086, 6.027, 17.9], [1.841, 9.099, 18.549], [1.22, 7.95, 15.604], [8.688, 8.097, 16.975], [8.8, 2.644, 11.113], [6.827, 6.496, 10.073], [4.916, 1.008, 17.523], [1.831, 4.966, 14.604], [5.781, 0.865, 14.055], [9.264, 8.845, 14.907], [9.916, 2.036, 16.863], [9.941, 3.889, 10.997], [3.968, 6.521, 16.626], [6.434, 7.56, 12.08], [1.009, 10.282, 14.233], [3.148, 8.381, 20.305], [6.882, 6.454, 16.572], [6.961, 8.183, 18.846], [7.006, 4.483, 15.485], [3.622, 9.821, 15.786], [3.445, 7.663, 14.669]]}, "structure_after_r2SCAN": {"cell_angstrom": [10.5, 10.5, 30.0], "elements": "O O O O O Si Si Si Si O Si Si O O O O O O O O Si Si O O Si Si O O O O Si O O Si Si O O Si O O Si Si Si Si O Si O O O O O O Si Si O O O Si O O O O O Si O O O O O Si O O Hf O Hf Hf Hf Hf O O O O O O O O O O O Hf O O O O O O O O O O O O O O Hf Hf Hf O O O O O Hf Hf Hf O O O O O Hf Hf Hf Hf Hf Hf O Hf O Hf Hf O O O O O Hf Hf O O Hf O O O O Nd O O O Nd O O O O O O Mo Mo O Nd O Nd O O Nd O Nd", "tags": "01101001111001001110010101100011110000111111101110000111000000000011100122111121112121122122212112121221121221212121121212212222112211112122211211111111111111111111111", "positions_angstrom": [[1.5, 6.109, 8.727], [0.772, 3.178, 9.971], [6.756, 9.45, 16.791], [9.453, 1.032, 5.4], [10.399, 7.23, 10.447], [4.208, 8.184, 6.405], [9.647, 2.476, 6.195], [0.052, 8.262, 11.685], [2.034, 9.724, 10.125], [5.229, 0.485, 11.374], [7.484, 5.013, 9.606], [3.072, 6.487, 8.593], [7.533, 4.379, 8.096], [2.207, 4.641, 11.928], [8.498, 3.562, 5.781], [2.8, 2.696, 7.719], [2.116, 0.861, 9.927], [10.421, 4.101, 12.734], [4.593, 4.226, 11.431], [9.347, 2.106, 7.758], [7.524, 4.675, 6.51], [1.49, 3.877, 13.225], [7.769, 8.031, 7.839], [3.588, 9.271, 10.337], [6.704, 9.218, 7.868], [0.503, 7.367, 8.944], [5.524, 8.251, 14.251], [3.265, 4.152, 5.635], [8.193, 6.123, 6.125], [9.105, 8.671, 5.599], [0.426, 1.011, 13.73], [10.241, 0.868, 12.274], [9.194, 0.327, 9.877], [0.224, 8.452, 14.524], [9.963, 10.041, 5.911], [0.976, 9.902, 5.392], [5.645, 8.907, 6.683], [2.952, 1.328, 8.584], [7.608, 0.44, 12.149], [6.085, 4.465, 18.652], [6.124, 4.014, 11.859], [3.546, 5.449, 11.499], [9.035, 0.177, 11.482], [6.194, 1.052, 12.556], [1.242, 9.343, 11.46], [2.338, 2.895, 6.162], [0.432, 7.588, 13.086], [3.521, 6.351, 10.147], [6.847, 3.783, 10.449], [3.351, 7.867, 7.758], [0.69, 3.065, 6.03], [9.98, 10.101, 7.533], [4.397, 5.188, 6.273], [4.861, 10.213, 10.002], [5.997, 9.234, 9.377], [6.245, 2.663, 12.744], [5.934, 4.643, 6.07], [2.359, 10.478, 6.007], [3.961, 5.355, 7.841], [3.424, 9.337, 5.585], [2.252, 0.192, 7.639], [2.692, 1.472, 5.412], [4.458, 0.77, 8.847], [8.807, 7.499, 6.732], [10.143, 7.243, 7.595], [4.354, 6.725, 5.658], [1.306, 8.774, 9.021], [8.095, 2.509, 16.546], [9.092, 5.071, 9.999], [9.003, 0.622, 8.315], [7.481, 0.161, 7.885], [4.134, 6.533, 12.554], [3.713, 4.584, 23.968], [4.863, 2.833, 24.393], [7.94, 8.078, 20.288], [5.396, 9.859, 15.44], [-0.049, 9.979, 18.946], [8.153, 1.473, 20.216], [10.113, 2.842, 24.397], [8.954, 3.527, 19.922], [6.567, 2.824, 20.774], [1.405, 2.848, 20.768], [2.421, 2.84, 24.344], [6.417, 6.425, 20.845], [5.184, 4.584, 22.579], [1.604, 4.512, 18.662], [3.847, -0.294, 19.628], [5.182, 8.086, 22.576], [10.11, 9.841, 24.392], [-0.238, 5.029, 19.467], [7.668, 9.84, 24.342], [7.71, 8.089, 22.385], [5.184, 1.087, 22.574], [8.958, -0.391, 20.439], [2.418, 9.837, 24.339], [1.234, 10.007, 20.686], [1.254, 6.071, 20.673], [2.462, 1.092, 22.384], [0.429, 2.936, 16.757], [2.46, 8.091, 22.38], [6.737, 1.11, 18.829], [4.86, 9.836, 24.389], [4.858, 6.334, 24.392], [5.147, 3.136, 16.464], [7.278, 4.705, 20.315], [1.048, 9.842, 22.866], [2.488, 1.142, 20.217], [7.711, 4.588, 22.387], [10.109, 6.338, 24.393], [6.68, 5.148, 12.897], [7.666, 6.343, 24.342], [8.831, 6.177, 20.252], [6.302, 2.836, 22.867], [5.363, 2.527, 18.279], [1.052, 2.843, 22.868], [3.912, 5.915, 19.527], [4.294, 8.32, 18.059], [7.713, 1.092, 22.386], [6.415, 9.541, 20.614], [7.67, 2.84, 24.344], [5.176, 6.328, 17.894], [3.711, 8.085, 23.965], [8.961, 8.089, 23.97], [2.74, 4.448, 20.246], [6.298, 6.336, 22.868], [8.964, 4.588, 23.971], [2.417, 6.341, 24.335], [3.716, 1.086, 23.968], [3.795, 2.737, 19.558], [2.907, 9.88, 17.508], [6.299, 9.837, 22.867], [-0.067, 8.091, 22.58], [10.189, -0.075, 16.834], [9.512, 1.379, 18.664], [1.736, 0.807, 18.397], [9.124, 9.042, 11.752], [8.965, 1.091, 23.971], [5.777, 9.699, 18.688], [-0.066, 1.095, 22.58], [2.462, 4.586, 22.382], [1.047, 6.34, 22.864], [1.561, 2.224, 13.496], [9.291, 8.357, 18.735], [-0.068, 4.59, 22.578], [9.828, 1.545, 14.786], [1.367, 5.321, 16.57], [9.842, 5.684, 17.657], [1.552, 8.653, 18.35], [1.18, 7.588, 15.514], [8.346, 7.58, 16.817], [8.856, 2.53, 11.054], [6.793, 6.349, 10.145], [4.684, 0.524, 17.319], [1.972, 4.729, 14.473], [5.765, 0.639, 14.026], [9.174, 8.352, 14.862], [9.706, 1.711, 16.713], [10.009, 3.756, 10.922], [3.704, 6.092, 16.556], [6.325, 7.318, 12.219], [0.839, 9.988, 14.21], [2.828, 7.95, 20.09], [6.611, 5.986, 16.402], [6.688, 7.719, 18.665], [6.738, 4.007, 15.323], [3.43, 9.411, 15.609], [3.361, 7.255, 14.633]]}, "notes_on_the_results": {"known_limit": "Where our DFT code holds a lanthanide's 4f shell in the core, it uses pslibrary's PAW files with an added f projector. That projector was set by agreement with VASP, so a repeat in VASP isn't wholly independent. "}, "run_times": ["melt and quench of 2 cells with the learned potential PET-MAD, 64 runs (167 atoms): 3,159 to 6,174 s each on 4 vCPUs (AMD EPYC).", "r²SCAN relaxation in our DFT code, 128 runs (167 atoms): 173 to 892 s each on 16 vCPUs (AMD EPYC, Intel Xeon).", "HSE06 single point in our DFT code, 4 runs (167 atoms): 528 to 905 s each on 16 vCPUs (AMD EPYC)."]}